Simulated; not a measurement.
{"formula": "KVO2(SeO4)·3H2O", "space_group": "P2_1", "property": "elastic stiffness", "method": {"name": "r²SCAN, from the stresses under strains of about 1% with the atoms relaxed, at 0 K", "program": "dft", "known_error": "In our tests of r²SCAN on semiconductors and insulators without moments, the bulk modulus was typically 6% from the measured one (167 crystals), and the shear modulus 4%, mostly too high (57)."}, "notes": ["The constants are the independent ones, in Voigt's notation, with x along a and y in the plane of a and b.", "The first three moduli are a polycrystal's, as Hill's means of Reuss's and Voigt's bounds, and they give the sound speeds and the Debye temperature. The hydrostatic bulk modulus is a single crystal's, in the limit of zero pressure. The minimum conductivity is Cahill's estimate of what vibrations alone would carry in the same solid fully disordered, at high temperature, and isn't the crystal's.", "An elastically stable crystal can still have unstable vibrations.", "The remaining notes are on the crystal's structure and ground state.", "In a chromate or an alkali metal's vanadate, the gap in r²SCAN can be too wide, as four were by 15 to 23% in our tests."], "values": {"bulk_modulus_GPa": 31.1, "shear_modulus_GPa": 17.5, "young_modulus_GPa": 44.1, "poisson_ratio": 0.26, "elastically_stable": true, "elastic_constants_GPa": {"C11": 125, "C12": 11.3, "C13": 23.7, "C22": 38.3, "C23": 18.3, "C33": 41.2, "C44": 13.3, "C55": 17.2, "C66": 17.6, "C15": -3.8, "C25": -2.5, "C35": 3.4, "C46": -1.0}, "density_g_per_cm3": 2.68, "hydrostatic_bulk_modulus_GPa": 27.7, "bulk_modulus_bounds_GPa": [27.7, 34.6], "shear_modulus_bounds_GPa": [15.2, 19.7], "universal_anisotropy_index": 1.7, "bulk_over_shear_modulus": 1.78, "young_moduli_along_x_y_z_GPa": [109, 29.2, 28.2], "linear_compressibilities_along_x_y_z_per_TPa": [3.73, 18.4, 13.9], "longitudinal_sound_speed_km_per_s": 4.51, "transverse_sound_speed_km_per_s": 2.55, "mean_sound_speed_km_per_s": 2.84, "debye_temperature_K": 380, "minimum_lattice_thermal_conductivity_W_per_m_K": 1.1}, "structure": {"cell": {"a": 6.36, "b": 9.784, "c": 6.654, "beta": 107.19}, "sites": [["K", "2a", 0.185, 0.0035, 0.1781], ["V", "2a", 0.1196, 0.3487, 0.3868], ["H", "2a", 0.0355, 0.1164, 0.6537], ["H", "2a", 0.1809, 0.6194, 0.2698], ["H", "2a", 0.2673, 0.5573, 0.6938], ["H", "2a", 0.3098, 0.4246, 0.8178], ["H", "2a", 0.3914, 0.6843, 0.0844], ["H", "2a", 0.4785, 0.206, 0.6853], ["Se", "2a", 0.42, 0.8535, 0.7329], ["O", "2a", 0.0451, 0.2967, 0.1462], ["O", "2a", 0.0574, 0.5613, 0.2831], ["O", "2a", 0.1687, 0.8765, 0.5642], ["O", "2a", 0.1893, 0.208, 0.5261], ["O", "2a", 0.2038, 0.4664, 0.6964], ["O", "2a", 0.374, 0.7159, 0.2167], ["O", "2a", 0.4255, 0.4084, 0.415], ["O", "2a", 0.4595, 0.692, 0.7906], ["O", "2a", 0.4589, 0.9501, 0.938]], "relaxed_in": "r²SCAN", "starting_structure": "a calculated one from the Materials Project"}, "ground_state": {"method": "r²SCAN", "program": "dft", "energy_above_hull_meV_per_atom": 3, "magnetic_order": "none"}, "run_times": {"this_property": ["r²SCAN relaxation in a fixed cell for the elastic constants, 9 runs (36 atoms, 48 k-points): from 20 s (3 steps) to 57 s (7 steps) on 16 vCPUs (AMD EPYC), summing to 6.2 min."]}}